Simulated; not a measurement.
{"formula": "Ca3Ag2Ge4", "space_group": "C2/m", "property": "orbital make-up of the electronic states", "method": {"name": "r²SCAN, with Löwdin's projections of the states", "program": "our DFT code", "known_error": "In our tests on 61 crystals, our DFT code and VASP agreed within 0.05 eV on a centre and 1 point on a share nine times in ten, but another choice of orbitals often changes a share by 10 to 60% of itself, and typically moves a centre by 0.1 eV, or by 0.3 for an early metal's d and 0.7 for a metal's p."}, "notes": ["Our DFT code projects the states on free atoms' orbitals, made orthogonal by Löwdin's method, and our own script averages over energy, so counts and shares are approximate.", "A shell's centre is the mean energy of the middle 80% of its filled states, over all its element's atoms, and its marks are the means around their 10% and 90% points. Its count includes its share of the bonds, so a formally empty shell has one too.", "Energies are from the Fermi level, and states are counted down to −12 eV, or −17 for Ge 4s and Ge 4p. A shell may have gaps between its marks, so its centre is a mean and needn't be a level. Weight in a distant band can pull a mark far out, and the centre too.", "Densities of states are of both spins, and are converged to about 5%, except beside narrow peaks and in dips. Those at the Fermi level are averaged over about 0.1 eV, so beside a steep edge they take in its tail.", "The rest of the states lies in shells that aren't named, such as most elements' outer s, or in no orbital, as between the atoms. Most metals' empty p shells aren't projected on, so their neighbours' counts and shares take in part of that weight.", "The empty d shell of Ca is projected on for the shares, and not for the counts.", "The d shell of Ca is wide enough to take in part of the neighbours' states, so its weight at the Fermi level can be too high."], "values": {"filled_shells": {"Ag 4d": {"electrons_per_atom": 9.8, "centre_eV": -5.36, "lower_mark_eV": -6.0, "upper_mark_eV": -4.5}, "Ge 4s": {"electrons_per_atom": 1.6, "centre_eV": -8.68, "lower_mark_eV": -10.7, "upper_mark_eV": -3.5}, "Ge 4p": {"electrons_per_atom": 3.5, "centre_eV": -2.65, "lower_mark_eV": -6.5, "upper_mark_eV": -0.6}}, "states_at_the_fermi_level_per_eV_per_atom": 0.46, "mean_states_per_eV_per_atom_in_ranges_from_the_fermi_level": {"−1.5 to 0 eV": 0.41, "−0.3 to 0 eV": 0.39, "0 to 0.3 eV": 0.5, "0 to 1.5 eV": 0.31}, "shares_at_the_fermi_level_percent": {"Ge 4p": 56, "Ca 3d": 29, "Ge 4s": 4, "Ag 4d": 3, "the rest": 8}, "states_at_the_fermi_level_per_eV_per_atom_of_its_element": {"Ca 3d": 0.4, "Ag 4d": 0.072, "Ge 4s": 0.039, "Ge 4p": 0.58}}, "structure": {"cell": {"a": 11.267, "b": 4.333, "c": 8.633, "beta": 104.02}, "sites": [["Ca", "2a", 0, 0, 0], ["Ca", "4i", 0.3334, 0, 0.3314], ["Ag", "4i", 0.3901, 0, 0.7217], ["Ge", "4i", 0.0633, 0, 0.4063], ["Ge", "4i", 0.2969, 0, 0.9643]], "relaxed_in": "r²SCAN", "starting_structure": "a calculated one from the Alexandria database"}, "ground_state": {"method": "r²SCAN", "program": "our DFT code", "energy_above_hull_meV_per_atom": 39, "magnetic_order": "none"}, "notes_on_the_results": {"notes": ["Within 1.5 eV of the Fermi level the density of states, per eV and atom and averaged over about 0.1 eV, is highest (0.55) at −1.40 eV. Within 1.5 eV of the Fermi level it is lowest (0.14) at +0.70 eV."]}, "run_times": {"this_property": ["Our DFT code, r²SCAN single point with density of states, 2 runs (9 atoms, 405 k-points, 2,048-point k-mesh for the density of states): 45 to 64 s each on 16 vCPUs.", "Of these, the runs added for the analysis of the shells (methods run: r²SCAN) used 12 vCPU-minutes.", "Of these, the runs added for the analysis of the Fermi level (methods run: r²SCAN) used 17 vCPU-minutes.", "A calculation may also rest on runs that weren't added for it."]}}